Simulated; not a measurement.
{"formula": "Rb2NaLuI6", "space_group": "Fm-3m", "property": "relaxed structure and formation energy", "method": {"name": "r²SCAN+rVV10", "program": "our DFT code"}, "notes": ["A learned potential took the relaxation's first steps, and DFT finished it. No distortion of lower symmetry was looked for, except any that an order of spins or orbitals brings, so the crystal may be unstable against one.", "The values with spin–orbit coupling rest on a further run, with no atom moved. All the others leave it out. In our tests on six compounds, our DFT code and VASP differed by 0.01 eV per atom on average in the coupling's effect on the formation energy.", "The hull is built from a list of measured and predicted phases of these elements, in the same method. Most of those were relaxed by a learned potential and then loosely by DFT, which in a few left the potential's cell as it was.", "The formation energy is relative to bcc Rb, bcc Na, hcp Lu (ferromagnetic in r²SCAN+rVV10, unlike the real metal; the moments lower that metal by about 25 meV per Lu atom) and solid I₂.", "Our list of phases has no other structure of this formula, so none was compared.", "The gap of a halide in r²SCAN+rVV10 is typically 25 to 35% too narrow, by our tests.", "With spin–orbit coupling a gap in r²SCAN+rVV10 is usually too narrow, so it needn't be nearer the real one than the gap without."], "structure": {"cell": {"a": 11.966}, "sites": [["Rb", "8c", 0.25, 0.25, 0.25], ["Na", "4a", 0, 0, 0], ["Lu", "4b", 0.5, 0.5, 0.5], ["I", "24e", 0.2545, 0, 0]], "relaxed_in": "r²SCAN+rVV10", "before_relaxation": {"source": "a calculated one from the Alexandria database", "space_group": "Fm-3m", "cell": {"a": 12.226}, "sites": [["Rb", "8c", 0.25, 0.25, 0.25], ["Na", "4a", 0, 0, 0], ["Lu", "4b", 0.5, 0.5, 0.5], ["I", "24e", 0.2572, 0, 0]]}}, "values": {"formation_energy_eV_per_atom": -1.572, "energy_above_hull_meV_per_atom": 41, "cohesive_energy_eV_per_atom": 3.18, "band_gap_eV": 3.78, "gap_is_direct": true, "least_direct_gap_eV": 3.78, "density_g_per_cm3": 4.38, "volume_Å3_per_atom": 42.83, "magnetic_order": "none", "formation_energy_with_spin_orbit_eV_per_atom": -1.556, "band_gap_with_spin_orbit_eV": 3.53, "least_direct_gap_with_spin_orbit_eV": 3.53, "dimensions_of_bonding": 3, "is_polar": false, "nearest_neighbours_Å": {"Lu–I": 2.94, "Na–I": 3.05, "Rb–I": 4.23}, "neighbours": {"Rb": "12 I at 4.23 Å [RbI₁₂ cuboctahedron]", "Na": "6 I at 3.05 Å [NaI₆ octahedron]", "Lu": "6 I at 2.94 Å [LuI₆ octahedron]", "I": "1 Lu at 2.94 Å, 1 Na at 3.05 Å and 4 Rb at 4.23 Å"}, "lowest_mixture_of_other_formulas": [{"formula": "Rb3LuI6", "space_group": "P4_2/m", "share_of_atoms": 0.667, "formation_energy_eV_per_atom": -1.67, "structure_is_by_analogy": true}, {"formula": "NaI", "space_group": "Fm-3m", "share_of_atoms": 0.2, "formation_energy_eV_per_atom": -1.472, "structure_is_from": "the Materials Project"}, {"formula": "LuI3", "space_group": "R-3", "share_of_atoms": 0.133, "formation_energy_eV_per_atom": -1.539, "structure_is_by_analogy": true}], "energy_above_that_mixture_meV_per_atom": 41}, "notes_on_the_results": {"notes": ["Through its 6 I, Na shares corners with 6 Lu. Through its 6 I, Lu shares corners with 6 Na. That count leaves out Rb.", "No moments survive from a start with parallel spins.", "The band gap is direct, at Γ."], "on_the_method": {"known_error": "On compounds with a large volume per atom in our tests, it missed measured formation enthalpies by 0.06 eV per atom and volumes by 1.7% on average. Its competing phases and elements may have used any of our builds. Put on one zero, their energies agreed within 0.13 meV per atom in nine of ten, but about one magnetic run in fifty ended in another state."}}, "run_times": {"relaxation_and_ground_state": ["Our DFT code, r²SCAN+rVV10 single point, 2 runs (10 atoms): 10 s (16 k-points) and 20 s (3×3×3 k-mesh, spin-polarised) on 4 vCPUs (Intel Xeon).", "Our DFT code, r²SCAN+rVV10 relaxation (10 atoms, 3×3×3 k-mesh, 5 steps): 15 s on 4 vCPUs (Intel Xeon).", "Our DFT code, r²SCAN+rVV10 relaxation (10 atoms, 5×5×5 k-mesh, 2 steps): 8 s on 16 vCPUs (Intel Xeon).", "Our DFT code, r²SCAN+rVV10 single point with band energies, 2 runs (10 atoms, 3×3×3 k-mesh): 12 s (bands at 2 k-points) and 31 s (bands at 22 k-points) on 4 vCPUs (Intel Xeon).", "Our DFT code, r²SCAN+rVV10+SOC single point with band energies, 2 runs (10 atoms, 16 k-points): 12 s (bands at 6 k-points) and 16 s (with a search for the band edges over many further k-points) on 16 vCPUs (Intel Xeon).", "Together these used 15 vCPU-minutes."]}}